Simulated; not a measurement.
{"formula": "K2MgBr2Cl2", "space_group": "I4/mmm", "property": "effective masses", "method": {"name": "r²SCAN+rVV10 without spin–orbit coupling or phonons, as the bare bands' conductivity masses, averaged over each edge's carriers at 300 K", "program": "The DFT code and BoltzTraP2 26.3.1", "known_error": "In our tests against HSE06 with spin–orbit coupling, r²SCAN's mean masses were 8% off for the electrons of 12 semiconductors and 13% off for the holes of nine, which were mostly too light."}, "notes": ["A carrier's mass is the harmonic mean over directions.", "The distance to the next band is the least at one k-point, among the states within 0.1 eV of the edge.", "Coordinates of k are in the reciprocal axes of the conventional cell.", "The remaining notes are on the crystal's structure and ground state.", "The gap of a halide in r²SCAN+rVV10 is typically 25 to 35% too narrow, by our tests."], "caution": "Some of these results are doubtful; see the notes after them.", "values": {"electron_mass_mₑ": 0.38, "electron_masses_by_direction_mₑ": {"in the ab plane": 0.37, "along c": 0.4}, "electron_density_of_states_mass_mₑ": 0.38, "effective_density_of_conduction_states_at_300_K_per_cm3": 5.8e+18, "conduction_bottom_at": "Γ", "distance_to_the_next_conduction_band_eV": 0.83, "hole_mass_mₑ": 2.3, "hole_masses_by_direction_mₑ": {"in the ab plane": 3.6, "along c": 1.4}, "hole_density_of_states_mass_mₑ": 4.9, "effective_density_of_valence_states_at_300_K_per_cm3": 2.7e+20, "valence_top_at": "zone-boundary point k = (0.5, 0.5, 0)", "distance_to_the_next_valence_band_eV": 0.0}, "structure": {"cell": {"a": 4.912, "c": 16.353}, "sites": [["K", "4e", 0, 0, 0.3621], ["Mg", "2a", 0, 0, 0], ["Br", "4e", 0, 0, 0.1637], ["Cl", "4c", 0, 0.5, 0]], "relaxed_in": "r²SCAN+rVV10", "starting_structure": "a calculated one, made by putting other elements into a structure from the Materials Project or the Crystallography Open Database and relaxing it with the learned potential PET-OMat"}, "ground_state": {"method": "r²SCAN+rVV10", "program": "dft", "energy_above_hull_meV_per_atom": 0, "magnetic_order": "none"}, "notes_on_the_results": {"notes": ["With spin–orbit coupling the valence top is at Γ, so the holes' masses may differ from these."]}, "run_times": {"this_property": ["r²SCAN+rVV10 single point with band energies, 2 runs (7 atoms, 75 k-points): 4 s (bands at 1 k-point) and 7 s (bands at 38 k-points) on 4 vCPUs (AMD EPYC).", "r²SCAN+rVV10 single point with band energies, 5 runs (7 atoms, 75 k-points): from 4 s (bands at 249 k-points) to 9 s (bands at 320 k-points) on 16 vCPUs, summing to 27 s.", "BoltzTraP2, band interpolation and Boltzmann transport (7 atoms, 6 bands, 566 irreducible k-points): 19 s on 4 vCPUs (AMD EPYC).", "Together these used 9.2 vCPU-minutes."]}}